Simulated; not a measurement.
{"material": "amorphous SiO₂/largely crystalline HfO₂ with an oxide layer of 50% Nd and 50% P", "family": "dipole layers between amorphous silica and largely crystalline hafnia", "design": {"dopant": "Nd", "codopant": "P", "share": 50}, "added_cations_1e14_per_cm2": {"Nd": 3.63, "P": 3.63}, "method": "Learned potentials made this structure. NEP89 quenched the two films, and PET-MAD relaxed them, and then, with every mass set to 25 u, melted the middle of the stack at 5000 K, held it at 3200 K for 4.5 ps, cooled it to 1400 K in 9 ps and then to 100 K, and relaxed it. r²SCAN in our DFT code at 500 eV (PAW, Γ point, dipole correction) then relaxed it for up to 12 steps, towards 0.12 eV/Å. Atoms tagged 0 stayed where the potentials put them, and those tagged 2 moved as one body. The undoped stacks' and crystalline oxides' values were calculated beforehand in our DFT code, with the same PAW files. A threshold shift is the vacuum step of a blank, which is the same stack with a layer of HfO₂, less this stack's. The learned potential is poor for open 4f shells, so it melted La in place of Nd, and only the DFT relaxation tells the two apart. There Nd is trivalent, with its 4f electrons held in the core, so their levels are left out of the gap. In trials with P alone, no chain of bonds joined the silica to the hafnia in 3 of 16 cells. The shift of such a cell is that of two separate faces with the oxide between them, and not of a bonded gate stack.", "check_against_measurements": "This method missed its check: for six elements, differences between mean shifts were 0.32 V off, where 0.25 was allowed and predicting no change gives 0.44. That supports a large change's direction, and not its size. The other quantities are unchecked. No measured shift was compared for Nd. No measured shift was compared for P.", "limits": "There is no silicon channel, gate metal or fixed charge, and the layer was put at the interface by hand. The potentials have no explicit long-range electrostatics. PET-MAD's energies favour large dipoles more than r²SCAN's do, so it probably exaggerates differences between layers. The slab's free faces can set its gap. The melt's height is fixed by an assumed volume for each oxide, which the added thickness mostly repeats.", "note": "This is one small glass. Its step scatters from glass to glass by 0.6 to 1.2 V, depending on the layer, so only the mean of many is a prediction. A state's shares are as our DFT code divides it among the atoms, and another division would give other shares.", "caution": "Some of these results are doubtful; see the notes after them.", "zero_of_the_shifts": "The blank only adds HfO₂ to HfO₂, which should shift nothing, yet its vacuum step lies 0.26 ± 0.05 V from that of the stack with no layer, for an unknown cause. So the zero of these shifts is unsure by about that much, and those from the blank were mostly more negative than the measured ones.", "threshold_shift_of_all_cells_V": {"mean": -0.519, "standard_error": 0.081, "cells": 128, "mean_from_the_stack_with_no_layer": -0.254}, "r2SCAN": {"vacuum_step_hafnia_less_silica_eV": -2.126, "slab_gap_eV": 3.393, "highest_filled_state_shares": {"Si": 0.0, "O": 0.96, "Hf": 0.0, "P": 0.02, "Nd": 0.01}, "lowest_empty_state_shares": {"Si": 0.0, "O": 0.4, "Hf": 0.6, "P": 0.0, "Nd": 0.0}, "threshold_shift_V": 0.342, "largest_force_left_eV_per_angstrom": 0.11, "dopants": {"Nd": {"effective_coordination_number": 5.25, "oxygen_bond_angstrom": 2.362, "share_of_its_oxygens_on_Si": 0.29, "share_of_its_oxygens_on_Hf": 0.33}, "P": {"effective_coordination_number": 3.94, "oxygen_bond_angstrom": 1.538, "share_of_its_oxygens_on_Si": 0.0, "share_of_its_oxygens_on_Hf": 0.5}}, "Si_O_Si_bridges": 46, "oxygens_on_one_Si": 4, "O_O_bonds": 0}, "structure_from_the_learned_potentials": {"cell_angstrom": [10.5, 10.5, 30.0], "elements": "Si Si Si O O Si O Si O O O O O Si O Si O Si O O O Si O O Si O O O O O Si Si Si O Si Si O Si O O O O Si O Si O O O O O Si Si O O O Si Si O O O Si O O Si O O O O O O O O O O Hf O Hf Hf Hf O O Hf O O O O O O Hf Hf O Hf Hf O O Hf Hf O O Hf Hf Hf O O O Hf O Hf O Hf Hf O O O O O Hf O O Hf O O O O O O O O O O Hf O O O O O Hf O O Hf O O O Hf P P O O O O O O Nd Nd O O O O O Nd P Nd O P O O O O", "tags": "011111111000010101011101111100100011001111100111110000000001000010010111211122221121122112212122121221212111221211121122111121211211222121222221111111111111111111111111", "positions_angstrom": [[6.223, 4.49, 6.509], [6.448, 4.232, 9.609], [8.637, 2.369, 10.413], [3.897, 2.276, 12.808], [7.083, 5.713, 9.806], [1.438, 5.678, 10.527], [1.051, 4.948, 9.155], [10.164, 7.18, 12.224], [0.167, 5.781, 11.522], [4.187, 0.811, 5.859], [7.568, 8.087, 5.96], [6.368, 3.982, 8.037], [7.666, 4.291, 5.761], [4.786, 6.671, 13.428], [9.73, 7.758, 7.442], [4.721, 1.18, 12.0], [4.166, 2.169, 8.053], [7.493, 0.448, 12.054], [9.373, 4.705, 7.696], [8.77, 1.434, 11.748], [0.835, 2.809, 15.738], [3.211, 9.062, 12.635], [4.89, 8.663, 6.314], [0.612, 7.526, 13.439], [7.309, 8.036, 12.55], [4.673, 6.599, 10.052], [6.974, 10.477, 10.613], [8.172, 9.469, 17.594], [3.679, 10.112, 8.152], [10.27, 10.38, 7.169], [7.517, 0.178, 9.127], [9.988, 9.17, 8.183], [6.169, 7.696, 6.769], [6.127, 0.39, 8.334], [6.213, 7.082, 9.799], [4.282, 5.293, 10.969], [9.416, 6.224, 5.412], [9.2, 7.764, 5.907], [9.874, 3.336, 10.114], [2.722, 4.967, 11.218], [3.786, 7.554, 12.485], [10.316, 8.332, 11.039], [1.274, 8.56, 10.338], [8.571, 9.499, 8.86], [10.389, 3.931, 8.708], [6.684, 7.953, 11.056], [8.448, 1.503, 9.055], [7.299, 3.242, 10.538], [1.982, 7.138, 10.133], [7.74, 9.58, 12.863], [9.216, 4.729, 6.066], [3.746, 9.859, 6.532], [6.428, 7.874, 8.393], [5.076, 3.48, 5.904], [2.205, 9.547, 5.992], [0.645, 10.102, 5.836], [0.906, 2.618, 6.166], [0.977, 9.071, 8.803], [0.717, 1.18, 5.364], [4.95, 4.058, 10.19], [3.995, 2.358, 6.433], [5.842, 6.102, 6.471], [2.51, 2.918, 6.04], [4.596, 0.791, 8.815], [4.482, 1.087, 10.39], [0.59, 2.769, 7.786], [10.373, 3.712, 5.49], [2.204, 9.405, 11.382], [10.183, 8.895, 5.141], [6.172, 7.519, 13.594], [4.718, 4.006, 17.406], [5.004, 5.342, 12.445], [9.706, 4.713, 23.037], [0.992, 2.503, 19.172], [7.68, 4.644, 19.477], [6.227, 6.168, 19.087], [0.957, 0.578, 23.33], [6.206, 8.486, 24.427], [2.702, 3.239, 24.429], [6.206, 9.96, 23.038], [5.746, 3.728, 20.024], [9.821, 2.384, 20.764], [6.205, 1.987, 22.844], [4.091, 9.431, 17.198], [4.677, 8.561, 20.236], [4.454, 1.943, 24.802], [0.956, 1.948, 24.802], [6.303, 0.286, 19.486], [6.307, 1.906, 20.774], [9.706, 3.241, 24.43], [2.707, 9.963, 23.044], [9.58, 7.458, 20.717], [6.203, 3.238, 24.429], [8.622, 5.104, 17.203], [0.956, 7.196, 24.803], [9.709, 8.49, 24.431], [4.377, 10.2, 18.893], [2.706, 1.99, 22.844], [10.114, 9.156, 19.829], [4.456, 0.576, 23.329], [4.453, 5.824, 23.323], [8.21, 10.092, 19.467], [6.209, 7.236, 22.84], [4.459, 6.122, 21.156], [7.952, 1.943, 24.8], [0.981, 0.181, 19.068], [2.217, 9.057, 19.541], [2.547, 2.137, 20.777], [7.957, 7.193, 24.796], [0.955, 5.829, 23.326], [6.164, 7.315, 20.756], [0.952, 4.39, 24.856], [9.624, 4.052, 19.512], [0.94, 3.554, 21.385], [4.207, 6.016, 14.752], [4.454, 4.384, 24.85], [1.2, 4.628, 19.628], [0.925, 6.397, 20.971], [9.712, 1.992, 22.846], [2.706, 8.488, 24.429], [9.18, 9.428, 15.283], [7.92, 3.212, 20.913], [0.564, 5.14, 17.719], [8.072, 0.781, 21.246], [7.954, 4.385, 24.852], [7.94, 6.0, 21.142], [9.708, 9.962, 23.042], [7.776, 8.514, 20.68], [9.496, 1.109, 19.079], [6.205, 4.71, 23.037], [2.822, 7.506, 20.578], [0.922, 0.815, 21.141], [4.457, 7.191, 24.796], [2.704, 7.24, 22.842], [9.716, 7.242, 22.843], [4.419, 1.164, 21.208], [7.954, 5.825, 23.325], [10.128, 7.175, 16.643], [2.703, 4.712, 23.041], [7.956, 0.574, 23.329], [4.458, 9.633, 24.854], [7.954, 9.634, 24.855], [0.958, 9.638, 24.859], [4.486, 5.028, 19.14], [1.468, 1.411, 15.692], [9.802, 6.038, 17.529], [7.046, 3.148, 17.872], [6.259, 1.343, 12.605], [2.899, 9.197, 14.205], [6.745, 9.834, 15.603], [5.107, 1.488, 17.648], [4.431, 10.15, 12.522], [0.834, 8.729, 15.274], [3.912, 3.749, 14.519], [2.87, 0.952, 19.158], [1.027, 0.581, 17.019], [9.339, 6.544, 18.962], [1.0, 0.563, 14.554], [8.397, 1.09, 16.292], [4.656, 10.49, 15.283], [8.138, 10.085, 16.141], [9.576, 2.784, 17.2], [2.774, 6.184, 19.097], [5.706, 2.79, 17.144], [8.601, 7.081, 12.635], [3.09, 3.844, 19.94], [5.79, 2.712, 15.614], [2.986, 1.678, 15.71]]}, "structure_after_r2SCAN": {"cell_angstrom": [10.5, 10.5, 30.0], "elements": "Si Si Si O O Si O Si O O O O O Si O Si O Si O O O Si O O Si O O O O O Si Si Si O Si Si O Si O O O O Si O Si O O O O O Si Si O O O Si Si O O O Si O O Si O O O O O O O O O O Hf O Hf Hf Hf O O Hf O O O O O O Hf Hf O Hf Hf O O Hf Hf O O Hf Hf Hf O O O Hf O Hf O Hf Hf O O O O O Hf O O Hf O O O O O O O O O O Hf O O O O O Hf O O Hf O O O Hf P P O O O O O O Nd Nd O O O O O Nd P Nd O P O O O O", "tags": "011111111000010101011101111100100011001111100111110000000001000010010111211122221121122112212122121221212111221211121122111121211211222121222221111111111111111111111111", "positions_angstrom": [[6.223, 4.49, 6.509], [6.416, 4.255, 9.613], [8.618, 2.38, 10.407], [3.855, 2.374, 12.841], [7.008, 5.748, 9.836], [1.382, 5.709, 10.587], [1.008, 4.984, 9.208], [10.028, 7.232, 12.212], [0.168, 5.82, 11.653], [4.187, 0.811, 5.859], [7.568, 8.087, 5.96], [6.368, 3.982, 8.037], [7.666, 4.291, 5.761], [4.653, 6.878, 13.454], [9.73, 7.758, 7.442], [4.676, 1.272, 12.01], [4.166, 2.169, 8.053], [7.46, 0.475, 12.046], [9.373, 4.705, 7.696], [8.745, 1.454, 11.746], [0.002, 3.424, 15.54], [2.976, 9.291, 12.706], [4.89, 8.663, 6.314], [0.297, 7.777, 13.474], [7.2, 8.07, 12.512], [4.578, 6.636, 10.0], [6.976, 10.484, 10.602], [7.369, 10.391, 17.464], [3.679, 10.112, 8.152], [10.27, 10.38, 7.169], [7.52, 0.182, 9.12], [9.988, 9.17, 8.183], [6.169, 7.696, 6.769], [6.127, 0.39, 8.334], [6.135, 7.112, 9.789], [4.228, 5.357, 10.955], [9.416, 6.224, 5.412], [9.2, 7.764, 5.907], [9.865, 3.337, 10.112], [2.674, 4.98, 11.28], [3.615, 7.81, 12.623], [10.224, 8.308, 10.967], [1.211, 8.588, 10.345], [8.571, 9.499, 8.86], [10.389, 3.931, 8.708], [6.515, 8.015, 11.049], [8.443, 1.512, 9.05], [7.284, 3.262, 10.513], [1.946, 7.167, 10.227], [7.747, 9.581, 12.821], [9.216, 4.729, 6.066], [3.746, 9.859, 6.532], [6.428, 7.874, 8.393], [5.076, 3.48, 5.904], [2.205, 9.547, 5.992], [0.645, 10.102, 5.836], [0.906, 2.618, 6.166], [0.977, 9.071, 8.803], [0.717, 1.18, 5.364], [4.923, 4.101, 10.238], [3.995, 2.358, 6.433], [5.842, 6.102, 6.471], [2.51, 2.918, 6.04], [4.596, 0.791, 8.815], [4.455, 1.096, 10.398], [0.59, 2.769, 7.786], [10.373, 3.712, 5.49], [2.054, 9.527, 11.369], [10.183, 8.895, 5.141], [6.091, 7.617, 13.606], [4.009, 4.887, 17.288], [4.859, 5.547, 12.451], [8.94, 5.693, 22.885], [0.183, 3.431, 18.997], [6.863, 5.515, 19.281], [5.459, 7.07, 18.93], [0.191, 1.558, 23.178], [5.44, 9.467, 24.275], [1.936, 4.22, 24.278], [5.44, 10.941, 22.886], [4.944, 4.655, 19.871], [9.042, 3.324, 20.604], [5.44, 2.968, 22.693], [3.442, 10.284, 17.152], [3.906, 9.475, 20.139], [3.688, 2.924, 24.65], [0.19, 2.929, 24.651], [5.536, 1.136, 19.436], [5.524, 2.833, 20.611], [8.94, 4.222, 24.278], [1.941, 10.943, 22.892], [8.836, 8.364, 20.553], [5.437, 4.219, 24.277], [7.868, 6.038, 17.2], [0.19, 8.177, 24.651], [8.943, 9.471, 24.28], [3.604, 11.125, 18.816], [1.94, 2.971, 22.692], [9.338, 10.115, 19.765], [3.69, 1.557, 23.177], [3.688, 6.805, 23.171], [7.444, 11.015, 19.33], [5.443, 8.217, 22.688], [3.689, 7.035, 21.007], [7.186, 2.924, 24.649], [0.203, 1.074, 18.94], [1.443, 9.977, 19.451], [1.764, 3.096, 20.612], [7.191, 8.174, 24.644], [0.189, 6.81, 23.175], [5.401, 8.221, 20.587], [0.186, 5.371, 24.704], [8.84, 5.005, 19.386], [0.172, 4.496, 21.21], [3.984, 6.23, 14.729], [3.688, 5.365, 24.699], [0.387, 5.602, 19.472], [0.192, 7.314, 20.919], [8.946, 2.973, 22.694], [1.941, 9.469, 24.278], [8.569, 10.375, 15.26], [7.127, 4.133, 20.749], [-0.156, 5.868, 17.437], [7.318, 1.727, 21.105], [7.188, 5.366, 24.7], [7.207, 6.931, 20.945], [8.942, 10.943, 22.891], [7.017, 9.399, 20.483], [8.718, 2.043, 18.92], [5.439, 5.69, 22.886], [2.058, 8.423, 20.446], [0.145, 1.78, 21.006], [3.691, 8.172, 24.644], [1.939, 8.22, 22.691], [8.95, 8.223, 22.692], [3.638, 2.125, 21.068], [7.189, 6.805, 23.173], [9.427, 7.921, 16.311], [1.937, 5.693, 22.889], [7.19, 1.555, 23.178], [3.692, 10.614, 24.702], [7.188, 10.615, 24.703], [0.192, 10.619, 24.708], [3.687, 5.954, 18.953], [0.76, 2.104, 15.559], [9.157, 6.881, 17.328], [6.318, 4.006, 17.735], [6.223, 1.386, 12.541], [2.385, 9.637, 14.16], [6.086, 10.747, 15.358], [4.308, 2.43, 17.746], [4.246, 10.323, 12.651], [0.098, 9.429, 14.932], [3.326, 4.159, 14.168], [2.062, 1.86, 19.049], [0.346, 1.301, 16.884], [9.043, 7.524, 18.765], [0.493, 1.187, 14.403], [7.68, 2.017, 16.19], [3.917, 11.203, 15.165], [7.434, 11.018, 16.008], [8.88, 3.678, 17.113], [1.976, 7.14, 18.935], [4.933, 3.636, 17.075], [8.447, 7.046, 12.514], [2.274, 4.788, 19.728], [4.997, 3.365, 15.568], [2.275, 2.468, 15.574]]}, "notes_on_the_results": {"known_limit": "Where our DFT code holds a lanthanide's 4f shell in the core, it uses pslibrary's PAW files with an added f projector. That projector was set by agreement with VASP, so a repeat in VASP isn't wholly independent. "}, "run_times": ["melt and quench of 2 cells with the learned potential PET-MAD, 64 runs (168 atoms): 2,090 to 5,038 s each on 4 vCPUs (AMD EPYC, Intel Xeon).", "r²SCAN relaxation in our DFT code, 128 runs (168 atoms): 156 to 801 s each on 16 vCPUs (AMD EPYC, Intel Xeon).", "HSE06 single point in our DFT code, 4 runs (168 atoms): 459 to 855 s each on 16 vCPUs (AMD EPYC, Intel Xeon)."]}